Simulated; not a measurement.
{"material": "amorphous Ta₅₀Ti₃₅Bi₁₅ oxide", "nominal_atomic_percent": {"Bi": 4.72, "O": 68.5, "Ta": 15.75, "Ti": 11.02}, "how_its_cells_were_made": "The learned potential PET-MAD-S 1.6 cooled 6 melts of about 99 atoms (starting temperature 3800 to 4300 K) at 83 to 96 K/ps, with its pressure corrected to DFT's, to 45% of their starting temperature, and then to 300 K in a few ps. VASP, in r²SCAN+rVV10 without spin, then relaxed each glass's atoms and volume at 0 K. Springs kept the hot anions from pairing. So fast a quench leaves more disorder than a real glass has, and the composition may really crystallise or unmix.", "cell": "Number 3 of 6. One cell's values scatter about the glass's.", "atoms_in_the_cell": {"Bi": 5, "O": 67, "Ta": 15, "Ti": 11}, "structure": {"method": "A learned potential's quench, last relaxed in r²SCAN+rVV10 by our DFT code.", "cubic_cell_side_angstrom": 10.976, "positions_angstrom": {"Bi": [[5.54, 4.94, 7.44], [8.99, 10.5, 1.34], [10.28, 10.68, 7.53], [1.82, 0.41, 10.76], [5.63, 0.87, 10.74]], "O": [[5.16, 4.22, 5.42], [10.38, 5.7, 4.32], [5.6, 1.43, 5.38], [1.03, 8.45, 5.69], [3.74, 0.53, 0.86], [7.11, 2.99, 6.71], [10.11, 8.63, 7.9], [7.53, 0.15, 6.17], [2.36, 2.56, 10.93], [8.74, 4.08, 1.8], [4.21, 8.22, 1.77], [3.67, 8.37, 4.6], [3.18, 9.97, 9.71], [7.9, 10.47, 3.17], [5.1, 0.2, 7.97], [4.11, 2.67, 3.82], [3.42, 9.01, 7.09], [7.1, 6.73, 5.73], [8.01, 1.87, 0.45], [7.79, 8.67, 1.12], [2.11, 9.4, 1.04], [10.93, 10.79, 4.56], [6.4, 4.04, 2.87], [9.34, 5.79, 8.0], [5.01, 2.79, 10.14], [4.04, 4.69, 2.15], [0.57, 4.31, 0.94], [6.18, 9.16, 5.01], [8.15, 4.49, 4.85], [3.15, 4.76, 10.75], [2.0, 7.03, 0.27], [2.39, 0.01, 3.27], [2.18, 2.19, 2.32], [1.73, 6.81, 7.81], [0.11, 6.02, 9.77], [8.64, 6.36, 10.76], [1.26, 10.55, 7.99], [1.43, 4.11, 8.96], [2.55, 3.57, 5.47], [10.52, 8.5, 10.63], [0.22, 4.47, 6.64], [9.91, 0.44, 9.69], [9.57, 3.83, 10.17], [4.54, 6.79, 6.55], [5.47, 8.88, 10.59], [9.34, 8.14, 4.68], [10.43, 9.26, 2.29], [3.62, 4.94, 8.37], [3.02, 0.81, 6.16], [10.7, 0.99, 2.0], [0.19, 2.76, 4.26], [9.88, 2.65, 8.07], [4.9, 6.24, 3.85], [6.02, 6.17, 0.56], [7.58, 1.94, 3.76], [7.45, 6.49, 2.97], [4.55, 2.82, 7.52], [2.38, 5.94, 5.13], [7.77, 8.03, 9.15], [3.68, 7.25, 9.53], [10.55, 6.56, 1.71], [2.78, 1.42, 8.89], [7.36, 1.49, 8.84], [4.85, 10.68, 3.36], [1.48, 8.22, 3.14], [1.9, 4.63, 3.19], [5.72, 1.75, 1.77]], "Ta": [[6.62, 10.86, 4.44], [2.17, 5.99, 9.53], [8.95, 2.03, 9.63], [3.37, 3.19, 9.31], [0.58, 8.04, 1.11], [0.73, 4.46, 4.87], [9.78, 5.09, 0.7], [3.23, 9.22, 2.99], [10.93, 8.98, 4.2], [8.5, 6.33, 4.47], [2.31, 3.92, 1.37], [3.19, 10.72, 7.77], [6.94, 7.72, 10.84], [9.58, 7.3, 9.09], [2.55, 7.49, 6.28]], "Ti": [[3.62, 4.7, 4.08], [6.43, 1.23, 7.18], [10.62, 4.37, 8.38], [5.5, 7.47, 5.17], [0.76, 1.22, 3.35], [7.38, 2.68, 2.11], [6.83, 3.28, 4.96], [3.63, 8.5, 10.82], [3.86, 2.35, 5.79], [3.93, 1.24, 2.63], [5.76, 5.64, 2.27]]}}, "density": {"method": "The volume that VASP's r²SCAN+rVV10 gave after the learned potential's quench.", "known_error": "It was 4% from the measured density (root mean square) in 45 oxide glasses and dense films.", "g_per_cm3": 6.73}, "thermal_conductivity": {"method": "Calculated by the harmonic theory of Allen and Feldman, in r²SCAN+rVV10 without spin, by our plane-wave PAW DFT code. That relaxed the cell's atoms again at its volume, to 0.003 eV/Å, and found its force constants by perturbation theory, at 500 eV and Γ. They were interpolated to 4×4×4 wavevectors, with the long-ranged forces of the Born charges. A mode's diffusivity sums its couplings to the others by the heat flux, and we gave that sum's delta function a Gaussian's standard deviation of 1.1 meV, which is four spacings of the lower half of the modes. The modes have Bose–Einstein statistics, and the structure is frozen at every temperature. Anharmonicity, the long free paths of sound waves, any electrons' heat and a film's interfaces are left out.", "known_error": "It usually reads low, and it failed its check on films. For about 55 bulk oxide glasses at room temperature, it gave a median 0.8 of the measured value, and 0.65 to 1.1 for eight in ten. About a quarter of those were measured as diffusivities, which we multiplied by our own heat capacities. For 19 oxide and nitride films the median was 0.8 too, but that range was 0.5 to 1.6, and it predicted the changes between one laboratory's films no better than assuming none. In–Zn and In–Ga–Zn oxides read 0.45 to 0.75, and no oxide of Hf or Zr could be checked. Other temperatures are nearly unchecked, and the cold values can be much lower still, as Si₃N₄'s was at 100 K.", "at_300_k_w_per_m_k": 0.693, "along_x_y_and_z_at_300_k_w_per_m_k": [0.658, 0.758, 0.663], "by_temperature_w_per_m_k": {"100 K": 0.34, "150 K": 0.472, "200 K": 0.57, "250 K": 0.641, "300 K": 0.693, "400 K": 0.76, "500 K": 0.799, "600 K": 0.823}}, "dielectric_response": {"method": "Perturbation theory in r²SCAN+rVV10 by our DFT code, on a shifted 2×2×2 mesh, with the ions' part from the harmonic modes at Γ. One soft mode can dominate that part in a cell.", "known_error": "These weren't themselves checked against measurements. In 356 oxide cells both constants were a median 2% above those of a method in VASP, whose static constant erred by about 25% against measured oxides. That one was 1.6 to 1.8 times too high for five of nine films with much La or Zr, and only 0.4 to 0.6 of the four highest measured constants, those of Nb₂O₅, SrTa₂O₆, LaLuO₃ and a bismuth borate.", "electronic_dielectric_constant": 4.78, "static_dielectric_constant": 21.8, "mean_born_charges_e": {"Bi": 4.29, "O": -2.56, "Ta": 6.37, "Ti": 4.97}}, "run_times": ["r²SCAN+rVV10 relaxation, perturbation theory with a field and Allen–Feldman sums in our DFT code (98 atoms): 543 s on 16 vCPUs (AMD EPYC)."]}